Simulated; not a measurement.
{"formula": "Ca3InN3", "space_group": "P6_3/m", "property": "electric field gradients and quadrupole couplings", "method": {"name": "r²SCAN", "program": "dft", "known_error": "In our tests on 74 crystals, 83 quadrupole couplings of various elements lay typically 10% from the measured ones, and within 25% four times in five, though small ones can be far off."}, "notes": ["The gradients are for atoms at rest. Vzz is the tensor's principal value of largest size. A coupling is the size of eQVzz/h, for the isotope's tabulated quadrupole moment Q (Stone, IAEA, INDC(NDS)-0833, 2021).", "Spin–orbit coupling is left out, which can move the gradients at and beside In. In our tests it moved some heavy elements' by next to nothing, and Bi's in Bi₂Se₃ by over half."], "structure": {"cell": {"a": 7.42, "c": 5.047}, "sites": [["Ca", "6h", 0.3396, 0.0652, 0.25], ["In", "2c", "1/3", "2/3", 0.25], ["N", "6h", 0.0663, 0.6974, 0.25]], "relaxed_in": "r²SCAN", "starting_structure": "a calculated one from the Materials Project"}, "values": {"sites": {"Ca": {"Vzz_1e21_V_per_m2": 4.69, "asymmetry": 0.22, "isotope": "43Ca", "quadrupole_coupling_size_MHz": 4.62, "highest_NQR_line_MHz": 0.986}, "In": {"Vzz_1e21_V_per_m2": 32.9, "asymmetry": 0.0, "Vzz_axis": "along c", "isotope": "115In", "quadrupole_coupling_size_MHz": 615, "highest_NQR_line_MHz": 102}, "N": {"Vzz_1e21_V_per_m2": 4.63, "asymmetry": 0.01, "isotope": "14N", "quadrupole_coupling_size_MHz": 2.29, "highest_NQR_line_MHz": 1.72}}}, "ground_state": {"method": "r²SCAN", "program": "dft", "energy_above_hull_meV_per_atom": 76, "magnetic_order": "none"}, "notes_on_the_results": {"notes": ["By Löwdin's projections, In's p orbital along the axis of Vzz holds 0.53 electrons, and the two across it 0.55 each on average. These counts move charge from anions to cations, so they compare only between sites with like neighbours, and to about 0.03 electron. In our tests an imbalance of under 0.2 electron followed the gradient poorly.", "The remaining notes are on the crystal's structure and ground state.", "Another structure of this formula, one built by analogy with a form of Ca₃AlN₃, in space group P2_1/c, lies 19 meV per atom below the crystal.", "At its size, the gap in r²SCAN is typically 20 to 40% too narrow, by our tests, and can be under half the real one."]}, "run_times": {"this_property": ["r²SCAN single point with electric field gradients (14 atoms, 200 k-points): 8 s on 4 vCPUs (AMD EPYC).", "r²SCAN single point (14 atoms, 200 k-points): 12 s on 4 vCPUs (AMD EPYC).", "Together these used 80 vCPU-seconds."]}}